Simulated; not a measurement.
{"formula": "CoV2O6", "space_group": "C2/m", "property": "altermagnetism and spin splitting", "method": {"name": "r²SCAN+U (U = 2.3 eV on Co and 1 eV on V)", "program": "dft", "known_error": "Its classing of a given order agreed with a second analysis for all 137 antiferromagnets in our tests, so it is as sure as the calculated order and structure."}, "notes": ["The remaining notes are on the crystal's structure and ground state.", "A crystal with this formula and space group has been made, but this one began from another, predicted structure, and needn't have the same arrangement of atoms.", "In our tests on oxides, the gap in r²SCAN with a U missed measured ones by 0.5 eV on average, and was about as often too wide as too narrow.", "r²SCAN+U can choose the wrong magnetic order, or give one to a crystal that really has none."], "caution": "The crystal's structure or ground state is in some doubt; see the notes after the results.", "structure": {"cell": {"a": 9.269, "b": 3.465, "c": 6.696, "beta": 110.89}, "sites": [["Co", "2a", 0, 0, 0], ["V", "4i", 0.1971, 0, 0.6606], ["O", "4i", 0.0406, 0, 0.7282], ["O", "4i", 0.3064, 0, 0.4341], ["O", "4i", 0.3499, 0, 0.888]], "relaxed_in": "r²SCAN+U (U = 2.3 eV on Co and 1 eV on V)", "starting_structure": "a calculated one from the Alexandria database"}, "values": {"is_altermagnet": false, "largest_spin_moment_within_a_sphere_μB": 2.57}, "measured": ["Measured: ordered moment 4.77 μB (for Co, 4 K, neutron powder diffraction)."], "ground_state": {"method": "r²SCAN+U", "program": "dft", "energy_above_hull_meV_per_atom": 0, "magnetic_order": "antiferromagnetic"}, "notes_on_the_results": {"notes": ["In the calculated order, spins are parallel out to 4.95 Å, and opposed in all of the Co–Co pairs at 6.70 Å and in all at 6.87 Å. The real crystal's pattern can be another.", "It isn't an altermagnet, since a translation takes one spin's atoms to the other's, which makes the two spins' bands the same at every k-point. None of the orders that were searched is one.", "The remaining notes are on the crystal's structure and ground state.", "The crystal's relaxation moved far from the starting structure."]}}